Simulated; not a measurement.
{"material": "amorphous Hf₆₇Sc₃₃ oxide", "nominal_atomic_percent": {"Hf": 23.63, "O": 64.73, "Sc": 11.64}, "how_its_cells_were_made": "The learned potential PET-MAD-S 1.6 cooled 6 melts of about 102 atoms (starting temperature 4200 to 4500 K) at 94 to 280 K/ps, with its pressure corrected to DFT's, to 45% of their starting temperature, and then to 300 K in a few ps. VASP, in r²SCAN+rVV10 without spin, then relaxed each glass's atoms and volume at 0 K. Springs kept the hot anions from pairing. So fast a quench leaves more disorder than a real glass has, and the composition may really crystallise or unmix.", "cells": 6, "density": {"method": "The volume that VASP's r²SCAN+rVV10 gave after the learned potential's quench.", "known_error": "It was 4% from the measured density (root mean square) in 45 oxide glasses and dense films.", "g_per_cm3": 7.84}, "thermal_conductivity": {"method": "Calculated by the harmonic theory of Allen and Feldman, in r²SCAN+rVV10 without spin, by our plane-wave PAW DFT code. That relaxed each cell's atoms again at its volume, to 0.003 eV/Å, and found its force constants by perturbation theory, at 500 eV and Γ. They were interpolated to 4×4×4 wavevectors, with the long-ranged forces of the Born charges. A mode's diffusivity sums its couplings to the others by the heat flux, and we gave that sum's delta function a Gaussian's standard deviation of 1.1 to 1.2 meV, which is four spacings of the lower half of the modes. The modes have Bose–Einstein statistics, and the structure is frozen at every temperature. Anharmonicity, the long free paths of sound waves, any electrons' heat and a film's interfaces are left out.", "known_error": "It usually reads low, and it failed its check on films. For about 55 bulk oxide glasses at room temperature, it gave a median 0.8 of the measured value, and 0.65 to 1.1 for eight in ten. About a quarter of those were measured as diffusivities, which we multiplied by our own heat capacities. For 19 oxide and nitride films the median was 0.8 too, but that range was 0.5 to 1.6, and it predicted the changes between one laboratory's films no better than assuming none. In–Zn and In–Ga–Zn oxides read 0.45 to 0.75, and no oxide of Hf or Zr could be checked. Other temperatures are nearly unchecked, and the cold values can be much lower still, as Si₃N₄'s was at 100 K.", "numerical_tests": "In tests on three to fourteen oxide cells each, other k-points, a higher cutoff or HSE06 moved the value at 300 K by under 2%. Twice the atoms moved Al₂O₃'s by 2%, and SiO₂'s by −1 ± 8%. VASP's force constants, with our own sum, agreed within 3% in two cells.", "cautions": ["Some of these results are doubtful; see the notes after them."], "at_300_k_w_per_m_k": 0.874, "its_standard_error_over_the_cells": 0.01, "by_cell_at_300_k_w_per_m_k": {"1": 0.837, "2": 0.885, "3": 0.921, "4": 0.835, "5": 0.863, "6": 0.902}, "thermal_diffusivity_at_300_k_mm2_per_s": 0.34, "by_temperature_w_per_m_k": {"100 K": 0.408, "150 K": 0.582, "200 K": 0.713, "250 K": 0.807, "300 K": 0.874, "400 K": 0.956, "500 K": 1.0, "600 K": 1.03}, "notes_on_the_results": {"cautions": ["In cells 2, 5 and 6, some interpolated modes away from Γ are imaginary, and are left out.", "In cell 6, halving or doubling the Gaussian changes the value at 100 K by 13%."]}}, "minimum_thermal_conductivity": {"method": "Cahill and Pohl's formula, for comparison, with the speeds of sound from Voigt's averages of VASP's r²SCAN+rVV10 elastic constants. For those a learned potential proposed how the ions follow a strain.", "known_error": "For about 75 oxides and nitrides, the value at 300 K was a median 1.0 times the measured one, and 0.7 to 1.6 for eight in ten. Such cells' Young's moduli average about a fifth under the measured ones, so the speeds are probably a tenth low.", "longitudinal_and_transverse_speeds_km_per_s": [5.02, 2.59], "at_300_k_w_per_m_k": 0.96, "at_high_temperature_w_per_m_k": 1.1}, "thermodynamics": {"method": "Our harmonic sums over the same r²SCAN+rVV10 modes of our DFT code, at constant volume.", "known_error": "They weren't checked against measurements. They leave out anharmonicity, expansion, the glass transition and the configurational entropy.", "heat_capacity_j_per_g_k": {"100 K": 0.131, "150 K": 0.201, "200 K": 0.257, "250 K": 0.298, "300 K": 0.328, "400 K": 0.366, "500 K": 0.387, "600 K": 0.4}, "vibrational_entropy_at_300_k_j_per_k_and_mole_of_atoms": 19.6, "zero_point_energy_mev_per_atom": 67.8}, "vibrations": {"method": "Our sums over the same harmonic r²SCAN+rVV10 modes and Allen–Feldman diffusivities of our DFT code, with the cells pooled. A participation ratio is 1 where all atoms share a mode's energy equally.", "known_error": "They weren't checked against measurements. In four cells of various glasses, VASP's wavenumbers agreed within about 5 cm⁻¹ (root mean square). So small a cell describes the lowest band poorly, and overstates a localised mode's participation ratio.", "columns": ["per cent of the modes", "their mean diffusivity in mm²/s", "per cent of the conductivity at 300 K", "their mean participation ratio at Γ", "per cent of the infrared intensity at Γ, by the Born charges of every cell"], "by_wavenumber_per_cm": {"0 to 50": [1.6, 0.922, 5.6, 0.16, 0.2], "50 to 100": [7.3, 0.476, 13.3, 0.21, 0.7], "100 to 150": [9.3, 0.376, 13.1, 0.24, 1.4], "150 to 200": [8.3, 0.337, 10.3, 0.32, 3.0], "200 to 250": [7.9, 0.304, 8.4, 0.38, 7.2], "250 to 300": [7.7, 0.314, 8.1, 0.38, 10.3], "300 to 350": [7.9, 0.317, 7.9, 0.38, 15.9], "350 to 400": [7.8, 0.319, 7.5, 0.39, 16.8], "400 to 450": [7.5, 0.311, 6.5, 0.38, 13.4], "450 to 500": [7.2, 0.3, 5.5, 0.35, 10.7], "500 to 550": [7.3, 0.282, 4.8, 0.33, 7.5], "550 to 600": [5.6, 0.259, 3.1, 0.3, 5.1], "600 to 650": [4.2, 0.253, 2.1, 0.28, 2.9], "650 to 700": [3.6, 0.279, 1.7, 0.28, 1.6], "700 to 750": [3.5, 0.253, 1.4, 0.22, 1.5], "750 to 800": [2.4, 0.157, 0.5, 0.13, 1.0], "800 to 850": [0.9, 0.072, 0.1, 0.05, 0.7], "850 to 900": [0.1, 0.032, 0.0, 0.02, 0.2]}}, "dielectric_response": {"method": "Perturbation theory in r²SCAN+rVV10 by our DFT code, on a shifted 2×2×2 mesh, with the ions' part from the harmonic modes at Γ. One soft mode can dominate that part in a cell, so these are medians over every cell.", "known_error": "These weren't themselves checked against measurements. In 356 oxide cells both constants were a median 2% above those of a method in VASP, whose static constant erred by about 25% against measured oxides. That one was 1.6 to 1.8 times too high for five of nine films with much La or Zr, and only 0.4 to 0.6 of the four highest measured constants, those of Nb₂O₅, SrTa₂O₆, LaLuO₃ and a bismuth borate.", "electronic_dielectric_constant": 4.37, "static_dielectric_constant": 20.8, "mean_born_charges_e": {"Hf": 4.97, "O": -2.49, "Sc": 3.82}}, "notes_on_the_results": {"remarks": ["2 of the 6 melts showed Bragg peaks at first, and ended amorphous only when cooled again, faster."]}, "run_times": ["r²SCAN+rVV10 relaxation, perturbation theory with a field and Allen–Feldman sums in our DFT code, 6 runs (102 atoms): 757 to 1,384 s each on 16 vCPUs (AMD EPYC)."]}